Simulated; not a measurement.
{"material": "amorphous SiO₂/largely crystalline HfO₂ with an oxide layer of 75% Nb and 25% Dy", "family": "dipole layers between amorphous silica and largely crystalline hafnia", "design": {"dopant": "Dy", "codopant": "Nb", "share": 75}, "added_cations_1e14_per_cm2": {"Dy": 1.81, "Nb": 5.44}, "method": "Learned potentials made this structure. NEP89 quenched the two films, and PET-MAD relaxed them, and then, with every mass set to 25 u, melted the middle of the stack at 5000 K, held it at 3200 K for 4.5 ps, cooled it to 1400 K in 9 ps and then to 100 K, and relaxed it. r²SCAN in our DFT code at 500 eV (PAW, Γ point, dipole correction) then relaxed it for up to 12 steps, towards 0.12 eV/Å. Atoms tagged 0 stayed where the potentials put them, and those tagged 2 moved as one body. The undoped stacks' and crystalline oxides' values were calculated beforehand in our DFT code, with the same PAW files. A threshold shift is the vacuum step of a blank, which is the same stack with a layer of HfO₂, less this stack's. The learned potential is poor for open 4f shells, so it melted Y in place of Dy, and only the DFT relaxation tells the two apart. There Dy is trivalent, with its 4f electrons held in the core, so their levels are left out of the gap.", "check_against_measurements": "This method missed its check: for six elements, differences between mean shifts were 0.32 V off, where 0.25 was allowed and predicting no change gives 0.44. That supports a large change's direction, and not its size. The other quantities are unchecked. Measured with Dy alone, in other stacks: about −0.25 V from a 1 nm cap, of which an unknown share reached the interface (Van Elshocht et al., Journal of Vacuum Science and Technology B 27, 209, 2009). No measured shift was compared for Nb.", "limits": "There is no silicon channel, gate metal or fixed charge, and the layer was put at the interface by hand. The potentials have no explicit long-range electrostatics. PET-MAD's energies favour large dipoles more than r²SCAN's do, so it probably exaggerates differences between layers. The slab's free faces can set its gap. The melt's height is fixed by an assumed volume for each oxide, which the added thickness mostly repeats.", "note": "This is one small glass. Its step scatters from glass to glass by 0.6 to 1.2 V, depending on the layer, so only the mean of many is a prediction. A state's shares are as our DFT code divides it among the atoms, and another division would give other shares.", "caution": "Some of these results are doubtful; see the notes after them.", "zero_of_the_shifts": "The blank only adds HfO₂ to HfO₂, which should shift nothing, yet its vacuum step lies 0.26 ± 0.05 V from that of the stack with no layer, for an unknown cause. So the zero of these shifts is unsure by about that much, and those from the blank were mostly more negative than the measured ones. This layer's mean shift is negative from the blank and positive from the stack with no layer, so the calculation doesn't show which way it moves a threshold.", "threshold_shift_of_all_cells_V": {"mean": -0.151, "standard_error": 0.07, "cells": 128, "mean_from_the_stack_with_no_layer": 0.113}, "r2SCAN": {"vacuum_step_hafnia_less_silica_eV": -1.002, "slab_gap_eV": 3.0, "highest_filled_state_shares": {"O": 0.95, "Si": 0.0, "Hf": 0.05, "Dy": 0.0, "Nb": 0.0}, "lowest_empty_state_shares": {"O": 0.33, "Si": 0.03, "Hf": 0.0, "Dy": 0.0, "Nb": 0.64}, "threshold_shift_V": -0.42, "largest_force_left_eV_per_angstrom": 0.098, "dopants": {"Dy": {"effective_coordination_number": 6.46, "oxygen_bond_angstrom": 2.344, "share_of_its_oxygens_on_Si": 0.0, "share_of_its_oxygens_on_Hf": 0.5}, "Nb": {"effective_coordination_number": 4.68, "oxygen_bond_angstrom": 1.92, "share_of_its_oxygens_on_Si": 0.32, "share_of_its_oxygens_on_Hf": 0.54}}, "Si_O_Si_bridges": 43, "oxygens_on_one_Si": 10, "O_O_bonds": 0}, "structure_from_the_learned_potentials": {"cell_angstrom": [10.5, 10.5, 30.0], "elements": "O O Si O O O O O O Si Si O Si Si Si O O O Si O O O Si O O O Si Si O O Si O O O Si O Si O O Si O O O O O Si O Si O Si Si O O Si Si Si O O O O O Si O O O O Si Si O O O O Hf Hf O Hf O O Hf O Hf O O Hf Hf O Hf O Hf O O O O O O Hf O O O O O Hf O Hf O O Hf Hf O O Hf O O O O O O O O O Hf O O O O Hf O O Hf Hf Hf O O Hf O Hf Hf O O O O O Hf O O O O Dy Nb Nb O O Dy O O O O O O O O Nb Nb Nb Nb O O O O O", "tags": "10000100011111010100010000011110100100011101110110011100100100010010101011121212111122212122221111112211112121212221212212112212111122222222112211111111111111111111111111", "positions_angstrom": [[5.432, 4.666, 10.3], [2.27, 1.735, 8.555], [4.449, 5.534, 6.358], [8.019, 7.15, 5.365], [8.524, 3.012, 6.59], [8.371, 4.642, 11.222], [5.318, 6.712, 5.617], [0.569, 9.319, 8.805], [6.514, 10.289, 7.856], [2.726, 0.695, 9.814], [3.128, 7.24, 11.904], [5.826, 8.403, 9.8], [0.64, 3.255, 13.898], [1.622, 9.867, 12.399], [6.81, 8.898, 8.673], [9.808, 8.541, 20.484], [5.598, 1.404, 5.992], [8.33, 9.067, 9.311], [6.651, 0.181, 6.257], [6.735, 7.722, 7.563], [9.37, 0.597, 8.009], [6.164, 2.291, 11.196], [8.494, 4.187, 7.702], [1.124, 5.967, 8.481], [9.398, 8.479, 7.056], [2.342, 7.92, 7.334], [1.857, 1.486, 6.968], [9.597, 3.919, 10.378], [3.918, 1.272, 10.724], [6.576, 6.183, 16.882], [9.201, 1.784, 12.498], [7.057, 4.287, 8.403], [4.176, 3.552, 12.251], [2.818, 5.676, 6.264], [5.484, 4.293, 8.747], [2.656, 8.631, 12.538], [4.62, 2.615, 6.49], [8.17, 0.663, 5.821], [8.886, 5.684, 7.286], [5.849, 8.517, 11.4], [2.857, 5.848, 12.711], [3.687, 9.401, 15.898], [1.88, 10.378, 6.736], [2.226, 7.053, 10.545], [0.206, 5.08, 10.654], [1.558, 5.669, 9.989], [4.791, 5.529, 7.953], [2.822, 4.344, 12.055], [5.201, 1.359, 13.382], [1.972, 9.331, 7.969], [1.638, 6.504, 7.014], [9.764, 2.464, 11.119], [10.38, 1.83, 13.636], [5.635, 3.781, 11.613], [9.27, 1.555, 6.686], [6.573, 7.714, 5.943], [2.614, 4.51, 10.433], [0.367, 1.914, 6.409], [4.869, 4.063, 5.758], [8.63, 0.263, 12.355], [4.868, 2.918, 8.092], [9.285, 6.987, 6.404], [3.149, 9.836, 8.961], [6.341, 4.47, 12.9], [9.59, 3.572, 8.73], [6.321, 9.27, 5.471], [5.162, 1.108, 11.78], [9.541, 9.507, 8.312], [1.66, 0.212, 10.996], [3.066, 2.214, 6.17], [8.488, 6.603, 13.784], [0.346, 6.641, 6.012], [4.887, 4.417, 20.576], [8.358, 4.531, 20.47], [9.792, 1.898, 17.163], [3.063, 0.758, 23.098], [6.688, 0.694, 20.938], [8.313, 9.85, 22.619], [8.152, 9.832, 20.523], [6.561, 7.445, 24.632], [10.16, 1.84, 19.28], [10.065, 0.558, 20.936], [8.412, 5.996, 19.037], [6.457, 1.86, 19.294], [10.062, 6.006, 23.109], [3.059, 4.632, 24.582], [8.316, 3.341, 24.205], [6.515, 5.829, 20.909], [4.814, 8.593, 24.203], [2.84, 0.396, 20.757], [1.314, 7.122, 22.816], [4.811, 1.876, 22.812], [4.813, 7.124, 22.814], [3.06, 9.882, 24.566], [7.05, 8.44, 19.894], [6.434, 6.829, 18.968], [0.677, 6.391, 15.82], [10.052, 3.321, 20.718], [7.308, 8.223, 12.047], [0.846, 5.49, 18.642], [10.061, 7.444, 24.632], [3.063, 6.005, 23.109], [3.107, 5.058, 16.827], [1.232, 4.525, 20.455], [2.035, 0.279, 13.682], [10.161, 5.863, 20.928], [6.562, 6.008, 23.106], [3.021, 1.372, 18.964], [10.066, 2.191, 24.625], [9.573, 7.96, 17.651], [8.313, 8.596, 24.204], [5.049, 5.288, 18.833], [8.318, 4.6, 22.626], [1.317, 1.876, 22.807], [1.308, 9.847, 22.618], [1.474, 7.991, 19.439], [6.565, 9.888, 24.575], [4.974, 3.584, 15.285], [4.818, 9.848, 22.62], [10.067, 4.634, 24.583], [5.154, 4.74, 16.85], [3.063, 2.188, 24.632], [6.674, 3.338, 20.661], [7.031, 9.174, 16.766], [4.808, 4.598, 22.626], [4.812, 3.341, 24.207], [4.865, 7.933, 18.369], [6.563, 4.634, 24.577], [6.38, 2.574, 14.44], [5.2, 9.418, 17.26], [1.184, 9.689, 20.488], [3.044, 5.289, 20.932], [8.311, 7.125, 22.815], [10.065, 0.756, 23.099], [6.563, 2.194, 24.628], [1.313, 8.591, 24.203], [6.563, 0.759, 23.1], [3.065, 7.442, 24.635], [10.062, 9.886, 24.574], [8.314, 1.876, 22.812], [4.436, 2.676, 19.652], [1.075, 0.344, 18.856], [1.315, 3.34, 24.205], [1.313, 4.596, 22.624], [10.06, 4.42, 13.55], [5.017, 0.553, 18.416], [0.678, 9.922, 16.099], [8.939, 10.244, 16.68], [10.277, 7.186, 19.196], [8.369, 3.14, 16.849], [8.424, 3.063, 18.9], [4.74, 7.431, 11.846], [8.648, 6.549, 16.082], [5.575, 10.064, 11.687], [1.596, 2.87, 19.266], [9.571, 4.61, 16.844], [8.017, 2.665, 13.109], [1.751, 3.401, 12.758], [0.165, 9.075, 12.472], [8.32, 0.5, 18.842], [8.77, 9.102, 14.707], [2.26, 0.073, 15.614], [1.249, 4.972, 16.675], [8.838, 8.972, 12.941], [8.276, 4.861, 13.177], [2.753, 1.333, 16.902], [6.44, 3.239, 17.542], [1.186, 3.475, 15.388], [7.604, 1.604, 15.768], [7.744, 4.232, 15.131]]}, "structure_after_r2SCAN": {"cell_angstrom": [10.5, 10.5, 30.0], "elements": "O O Si O O O O O O Si Si O Si Si Si O O O Si O O O Si O O O Si Si O O Si O O O Si O Si O O Si O O O O O Si O Si O Si Si O O Si Si Si O O O O O Si O O O O Si Si O O O O Hf Hf O Hf O O Hf O Hf O O Hf Hf O Hf O Hf O O O O O O Hf O O O O O Hf O Hf O O Hf Hf O O Hf O O O O O O O O O Hf O O O O Hf O O Hf Hf Hf O O Hf O Hf Hf O O O O O Hf O O O O Dy Nb Nb O O Dy O O O O O O O O Nb Nb Nb Nb O O O O O", "tags": "10000100011111010100010000011110100100011101110110011100100100010010101011121212111122212122221111112211112121212221212212112212111122222222112211111111111111111111111111", "positions_angstrom": [[5.347, 4.702, 10.271], [2.27, 1.735, 8.555], [4.449, 5.534, 6.358], [8.019, 7.15, 5.365], [8.524, 3.012, 6.59], [8.259, 4.684, 11.133], [5.318, 6.712, 5.617], [0.569, 9.319, 8.805], [6.514, 10.289, 7.856], [2.67, 0.686, 9.814], [3.055, 7.294, 11.91], [5.759, 8.532, 9.786], [0.49, 3.509, 13.97], [1.468, 9.861, 12.342], [6.81, 8.898, 8.673], [9.433, 9.011, 20.391], [5.598, 1.404, 5.992], [8.328, 9.054, 9.305], [6.651, 0.181, 6.257], [6.735, 7.722, 7.563], [9.37, 0.597, 8.009], [6.052, 2.313, 11.215], [8.494, 4.187, 7.702], [1.124, 5.967, 8.481], [9.398, 8.479, 7.056], [2.342, 7.92, 7.334], [1.857, 1.486, 6.968], [9.532, 3.947, 10.382], [3.789, 1.318, 10.772], [6.307, 6.608, 16.719], [9.104, 1.921, 12.614], [7.057, 4.287, 8.403], [4.094, 3.589, 12.248], [2.818, 5.676, 6.264], [5.484, 4.293, 8.747], [2.559, 8.68, 12.531], [4.62, 2.615, 6.49], [8.17, 0.663, 5.821], [8.886, 5.684, 7.286], [5.735, 8.617, 11.385], [2.818, 5.915, 12.746], [3.185, 9.577, 15.864], [1.88, 10.378, 6.736], [2.154, 7.077, 10.558], [0.106, 5.145, 10.64], [1.485, 5.695, 10.01], [4.791, 5.529, 7.953], [2.742, 4.403, 12.123], [5.059, 1.488, 13.436], [1.972, 9.331, 7.969], [1.638, 6.504, 7.014], [9.706, 2.535, 11.206], [10.232, 2.073, 13.806], [5.532, 3.816, 11.569], [9.27, 1.555, 6.686], [6.573, 7.714, 5.943], [2.502, 4.525, 10.505], [0.367, 1.914, 6.409], [4.869, 4.063, 5.758], [8.615, 0.37, 12.53], [4.868, 2.918, 8.092], [9.285, 6.987, 6.404], [3.149, 9.836, 8.961], [6.225, 4.601, 12.799], [9.59, 3.572, 8.73], [6.321, 9.27, 5.471], [5.016, 1.172, 11.846], [9.541, 9.507, 8.312], [1.554, 0.177, 10.927], [3.066, 2.214, 6.17], [8.445, 6.829, 13.58], [0.346, 6.641, 6.012], [4.505, 4.906, 20.436], [7.971, 4.968, 20.366], [9.472, 2.331, 17.087], [2.669, 1.238, 22.973], [6.302, 1.157, 20.811], [7.919, 10.329, 22.494], [7.769, 10.307, 20.403], [6.168, 7.924, 24.507], [9.81, 2.304, 19.188], [9.68, 1.024, 20.819], [8.063, 6.415, 18.941], [6.041, 2.312, 19.177], [9.669, 6.485, 22.984], [2.665, 5.111, 24.458], [7.922, 3.821, 24.08], [6.123, 6.301, 20.776], [4.42, 9.072, 24.078], [2.458, 0.879, 20.635], [0.92, 7.601, 22.692], [4.418, 2.356, 22.687], [4.419, 7.604, 22.689], [2.667, 10.362, 24.441], [6.721, 8.882, 19.767], [6.109, 7.281, 18.825], [0.362, 6.83, 15.703], [9.693, 3.794, 20.619], [7.217, 8.384, 11.981], [0.508, 5.99, 18.541], [9.667, 7.924, 24.507], [2.669, 6.484, 22.984], [2.814, 5.544, 16.692], [0.858, 4.999, 20.335], [1.756, 0.35, 13.585], [9.788, 6.34, 20.808], [6.168, 6.488, 22.981], [2.647, 1.825, 18.834], [9.673, 2.671, 24.501], [9.117, 8.399, 17.565], [7.919, 9.075, 24.079], [4.74, 5.722, 18.668], [7.924, 5.08, 22.501], [0.923, 2.355, 22.682], [0.914, 10.327, 22.494], [1.078, 8.473, 19.311], [6.171, 10.367, 24.45], [4.742, 3.986, 15.149], [4.424, 10.328, 22.495], [9.674, 5.113, 24.458], [4.865, 5.194, 16.69], [2.669, 2.668, 24.507], [6.275, 3.801, 20.532], [6.553, 9.728, 16.588], [4.415, 5.077, 22.502], [4.418, 3.82, 24.082], [4.536, 8.368, 18.255], [6.17, 5.114, 24.452], [6.134, 2.898, 14.373], [4.744, 9.87, 17.151], [0.808, 10.157, 20.376], [2.663, 5.768, 20.795], [7.918, 7.604, 22.69], [9.671, 1.236, 22.974], [6.169, 2.674, 24.503], [0.919, 9.071, 24.078], [6.169, 1.238, 22.975], [2.672, 7.921, 24.51], [9.668, 10.365, 24.449], [7.92, 2.355, 22.687], [4.045, 3.167, 19.494], [0.705, 0.803, 18.75], [0.922, 3.82, 24.08], [0.919, 5.076, 22.499], [9.94, 4.624, 13.438], [4.615, 0.994, 18.349], [0.236, 10.27, 16.044], [8.522, 10.647, 16.609], [9.873, 7.66, 19.11], [8.079, 3.577, 16.788], [8.077, 3.506, 18.818], [4.665, 7.488, 11.814], [8.396, 6.968, 15.91], [5.379, 10.116, 11.784], [1.23, 3.351, 19.124], [9.27, 5.05, 16.769], [7.891, 2.834, 13.119], [1.693, 3.509, 12.916], [0.031, 9.039, 12.441], [7.947, 0.942, 18.719], [8.53, 9.133, 14.763], [1.847, 0.309, 15.536], [0.959, 5.459, 16.623], [8.717, 9.007, 12.986], [8.156, 5.041, 13.073], [2.433, 1.603, 16.763], [6.126, 3.685, 17.421], [0.922, 3.874, 15.462], [7.309, 2.007, 15.743], [7.548, 4.581, 14.987]]}, "notes_on_the_results": {"known_limit": "Where our DFT code holds a lanthanide's 4f shell in the core, it uses pslibrary's PAW files with an added f projector. That projector was set by agreement with VASP, so a repeat in VASP isn't wholly independent. "}, "run_times": ["melt and quench of 2 cells with the learned potential PET-MAD, 64 runs (170 atoms): 2,602 to 6,623 s each on 4 vCPUs (AMD EPYC, Intel Xeon).", "r²SCAN relaxation in our DFT code, 128 runs (170 atoms): 112 to 731 s each on 16 vCPUs (AMD EPYC, Intel Xeon).", "HSE06 single point in our DFT code, 4 runs (170 atoms): 587 to 910 s each on 16 vCPUs (AMD EPYC, Intel Xeon)."]}